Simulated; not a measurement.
{"formula": "Nb2FeAu", "space_group": "P4/mmm", "property": "relaxed structure and formation energy", "method": {"name": "r²SCAN", "program": "our DFT code", "known_error": "On magnetic metals in our tests, it missed measured formation enthalpies by 0.08 eV per atom and volumes by 2% on average. Its competing phases and elements may have used any of our builds. Put on one zero, their energies agreed within 0.13 meV per atom in nine of ten, but about one magnetic run in fifty ended in another state."}, "notes": ["A learned potential took the relaxation's first steps, and DFT finished it. No distortion of lower symmetry was looked for, except any that an order of spins or orbitals brings, so the crystal may be unstable against one.", "The values with spin–orbit coupling rest on a further run, with no atom moved and the spins started along c. All the others leave it out. In our tests on six compounds, our DFT code and VASP differed by 0.01 eV per atom on average in the coupling's effect on the formation energy.", "The hull is built from a list of measured and predicted phases of these elements, in the same method. Most of those were relaxed by a learned potential and then loosely by DFT, which in a few left the potential's cell as it was.", "In our tests the cohesive energies of 22 transition metals missed by 0.4 eV per atom on average, and a compound carries its elements' errors in proportion.", "The states at the Fermi level are averaged over about 0.1 eV.", "The formation energy is relative to bcc Nb, ferromagnetic bcc Fe and fcc Au.", "Our list of phases has no other structure of this formula, so none was compared.", "r²SCAN puts the magnetic metals Cr, Fe and Co too low in energy beside many of their compounds, so one that has been made can seem unstable, most of all where that element is among its competing phases. In our tests, the formation energies of CoSb, Co₂P, Zr₂Co, HfCo₂, FeGe, FeSi and Cr₃Si lay about 0.1 to 0.2 eV per atom above measured ones, but those of Pt's alloys with Cr or Fe (CrPt₃, FePt, FePt₃ and Fe₃Pt) lay about as far below.", "r²SCAN can give a metal moments that are too large, or that the real one lacks, and can choose the wrong order."], "caution": "Some of these results are doubtful; see the notes after them.", "structure": {"cell": {"a": 2.91, "c": 7.6}, "sites": [["Nb", "2g", 0, 0, 0.218], ["Fe", "1c", 0.5, 0.5, 0], ["Au", "1d", 0.5, 0.5, 0.5]], "relaxed_in": "r²SCAN", "before_relaxation": {"source": "a calculated one from the Alexandria database", "space_group": "P4/mmm", "cell": {"a": 2.838, "c": 7.978}, "sites": [["Nb", "2g", 0, 0, 0.2136], ["Fe", "1c", 0.5, 0.5, 0], ["Au", "1d", 0.5, 0.5, 0.5]]}}, "values": {"formation_energy_eV_per_atom": -0.019, "energy_above_hull_meV_per_atom": 112, "cohesive_energy_eV_per_atom": 5.26, "band_gap_eV": 0.0, "states_at_fermi_level_per_eV_per_atom": 0.82, "unenhanced_sommerfeld_coefficient_mJ_per_K2_per_mol_of_atoms": 1.93, "density_g_per_cm3": 11.31, "volume_Å3_per_atom": 16.09, "magnetic_order": "antiferromagnetic", "kind_of_order_is_decided_in_this_method": true, "net_moment_μB_per_formula_unit": 0.0, "formation_energy_with_spin_orbit_eV_per_atom": -0.035, "band_gap_with_spin_orbit_eV": 0.0, "states_at_fermi_level_with_spin_orbit_per_eV_per_atom": 0.82, "dimensions_of_bonding": 3, "is_polar": false, "nearest_neighbours_Å": {"Nb–Fe": 2.64, "Au–Au": 2.91}, "neighbours": {"Nb": "4 Fe at 2.64 Å, 5 Nb (4 at 2.91 and 1 at 3.31 Å) and 4 Au at 2.97 Å", "Fe": "8 Nb at 2.64 Å and 4 Fe at 2.91 Å [cuboctahedron]", "Au": "4 Au at 2.91 Å and 8 Nb at 2.97 Å [cuboctahedron]"}, "shortest_distances_of_other_pairs_Å": {"Fe–Au": 3.8}, "lowest_mixture_of_other_formulas": [{"formula": "Nb3Au2", "space_group": "I4/mmm", "share_of_atoms": 0.625, "formation_energy_eV_per_atom": -0.193, "structure_is_from": "the Materials Project"}, {"formula": "Nb6Fe7", "space_group": "R-3m", "share_of_atoms": 0.212, "formation_energy_eV_per_atom": -0.033, "structure_is_from": "the Materials Project"}, {"formula": "NbFe5", "space_group": "F-43m", "share_of_atoms": 0.163, "formation_energy_eV_per_atom": -0.019, "structure_is_from": "Alexandria"}], "energy_above_that_mixture_meV_per_atom": 112}, "notes_on_the_results": {"notes": ["In its magnetic order, a distortion strains the crystal by up to 1.1%, which is averaged out in the structure that is given."]}, "run_times": {"relaxation_and_ground_state": ["The learned potential PET-OMat, first guess at the structure, which DFT may not use (4 atoms): 7 s on 4 vCPUs (AMD EPYC).", "Our DFT code, r²SCAN single point, 19 runs: from 5 s (4 atoms, 726 k-points, light settings) to 29 s (8 atoms, 400 k-points, spin-polarised, light settings) on 4 vCPUs (Intel Xeon), summing to 4.2 min.", "Our DFT code, r²SCAN single point, 6 runs (spin-polarised): from 21 s (16 atoms, 192 k-points, light settings) to 73 s (8 atoms, 2,048 k-points) on 16 vCPUs, summing to 4.1 min.", "Our DFT code, r²SCAN relaxation (4 atoms, 588 k-points, spin-polarised, 6 steps): 19 s on 4 vCPUs (Intel Xeon).", "Our DFT code, r²SCAN relaxation, 6 runs (spin-polarised): from 12 s (8 atoms, 320 k-points, 6 steps) to 56 s (8 atoms, 2,048 k-points, 4 steps) on 16 vCPUs, summing to 3.2 min.", "Our DFT code, r²SCAN single point with band energies (8 atoms, 2,048 k-points, bands at 276 k-points, spin-polarised): 44 s on 16 vCPUs (AMD EPYC).", "Our DFT code, r²SCAN single point with density of states (8 atoms, 162 k-points, 1,296-point k-mesh for the density of states, spin-polarised): 11 s on 16 vCPUs (AMD EPYC).", "Our DFT code, r²SCAN+SOC single point with density of states (8 atoms, 162 k-points, 1,296-point k-mesh for the density of states): 57 s on 16 vCPUs (Intel Xeon).", "Together these used 2.8 vCPU-hours."]}}